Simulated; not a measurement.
{"formula": "Li6VCl8", "space_group": "Fm-3m", "property": "Bader charges", "method": {"name": "r²SCAN+U (U = 1 eV on V), with Bader's analysis of the density", "program": "our DFT code", "known_error": "In our tests on over 100 crystals, our DFT code's and VASP's mean charges of an element differed by 0.01 e in the median, and by about 0.3 e at most, in perchlorates, where our DFT code's match a calculation with all the electrons."}, "notes": ["Sites are numbered by element in the order of the structure's list, and are given only where an element's atoms differ by 0.05 e or more.", "A Bader charge is not an oxidation state: in a salt it's usually smaller, and in an alloy it also counts how the atoms share the space.", "Our own script averages the atoms' charges, and gives any maximum of the density on a bond between two like atoms of a non-metal or metalloid to those atoms.", "The remaining notes are on the crystal's structure and ground state.", "In our tests on five chlorides and bromides, the gap in r²SCAN with a U was up to 1.5 eV too narrow.", "r²SCAN+U can choose the wrong magnetic order, or give one to a crystal that really has none."], "values": {"mean_charges_e": {"Li": 0.92, "V": 1.43, "Cl": -0.87}, "charges_of_unlike_sites_e": {"Cl1": -0.91, "Cl2": -0.85}, "mean_basin_volumes_Å3": {"Li": 3.6, "V": 11.1, "Cl": 29.6}}, "structure": {"cell": {"a": 10.26}, "sites": [["Li", "24d", 0, 0.25, 0.25], ["V", "4a", 0, 0, 0], ["Cl", "8c", 0.25, 0.25, 0.25], ["Cl", "24e", 0.2429, 0, 0]], "relaxed_in": "r²SCAN+U (U = 1 eV on V)", "starting_structure": "a measured one from the Crystallography Open Database"}, "ground_state": {"method": "r²SCAN+U", "program": "our DFT code", "energy_above_hull_meV_per_atom": 0, "magnetic_order": "antiferromagnetic"}, "notes_on_the_results": {"notes": ["The remaining notes are on the crystal's structure and ground state.", "The spins lie 7.3 Å or more apart and hardly couple, so they would be paramagnetic at all but the lowest temperatures."]}, "run_times": {"this_property": ["Our DFT code, r²SCAN+U single point with Bader charges (30 atoms, 108 k-points, spin-polarised): 32 s on 16 vCPUs (AMD EPYC)."]}}